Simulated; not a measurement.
{"formula": "Dy2Mo2O7", "space_group": "I4_1/a", "property": "band gap and magnetic moments under pressure", "method": {"name": "r²SCAN+U (U = 2.7 eV on Mo), from cells of slightly less and more volume with the shape and atoms relaxed, at 0 K", "program": "our DFT code", "known_error": "In our tests of r²SCAN on nine mostly stiff crystals without moments, the gap's dE/d ln V was on average 1.0 eV from the measured one and its dE/dP 7 meV per GPa, though a soft crystal's error per GPa can be many times that, and those tests say nothing of a magnet's slopes; none of those tests used our PAW files with 4f in the core."}, "notes": ["With 4f held in the core, the band edges are those of the other electrons, and the real crystal may have a 4f level between them.", "The remaining notes are on the crystal's structure and ground state.", "Dy is calculated as trivalent, with its 4f electrons held in the core, so their moment and levels are left out. Its PAW file is pslibrary's, regenerated with an added f projector that was set by agreement with VASP.", "The gap in r²SCAN+U may be too narrow, but a U on Mo or W can also open a gap in a crystal that is really a metal.", "r²SCAN+U can choose the wrong magnetic order, or give one to a crystal that really has none.", "With a U, an order of the d orbitals can distort a crystal far more than it really does."], "structure": {"origin_choice": 2, "cell": {"a": 7.279, "c": 10.265}, "sites": [["Dy", "8c", 0, 0, 0], ["Mo", "8d", 0, 0, 0.5], ["O", "4a", 0, 0.25, 0.125], ["O", "8e", 0, 0.25, 0.4124], ["O", "16f", 0.211, 0.0335, 0.633]], "relaxed_in": "r²SCAN+U (U = 2.7 eV on Mo)", "starting_structure": "a calculated one from the Materials Project"}, "values": {"gap_slope_with_pressure_meV_per_GPa": -10.4, "gap_slope_with_log_volume_eV": 2.07, "least_direct_gap_slope_with_log_volume_eV": 1.29, "log_moment_slope_with_log_volume": 0.15, "hydrostatic_bulk_modulus_GPa": 200}, "ground_state": {"method": "r²SCAN+U", "program": "our DFT code", "energy_above_hull_meV_per_atom": 0, "band_gap_eV": 0.85, "magnetic_order_without_4f_moments": "ferromagnetic"}, "notes_on_the_results": {"notes": ["With 2% less and more volume (steps of 0.02 in ln V), and the shape and atoms relaxed, in the same magnetic order, the pressure changes by +4.17 and −3.83 GPa, which is a bulk modulus of 200 GPa. Each 1% of volume changes a by 0.33% and c by 0.34%.", "The r²SCAN+U gap changes by −42 meV when squeezed and by +41 meV when stretched, so dE/d ln V is 2.07 eV and dE/dP is −10.4 meV per GPa.", "The least direct gap changes by −26 meV when squeezed and by +25 meV when stretched, so its dE/d ln V is 1.29 eV and its dE/dP is −6.4 meV per GPa.", "The integral of the spin density's size, which is 0.38 μB per atom, changes by −0.28% when squeezed and by +0.32% when stretched, so d ln m/d ln V is 0.15. The net moment doesn't change.", "The remaining notes are on the crystal's structure and ground state.", "The crystal's relaxation began in space group Fd-3m with 22 atoms in the primitive cell, and didn't keep that symmetry.", "The gap depends on the magnetic order: on the k-points of the final runs in r²SCAN+U, an order with opposed spins at +9.0 meV per Mo has a gap about 0.3 eV wider than the given order's."]}, "run_times": {"this_property": ["Our DFT code, r²SCAN+U relaxation in a fixed cell, 5 runs (22 atoms, 5×5×5 k-mesh, spin-polarised): from 14 s (1 step) to 41 s (5 steps) on 16 vCPUs, summing to 2.1 min.", "Our DFT code, r²SCAN+U single point with band energies, 3 runs (22 atoms, 5×5×5 k-mesh, bands at 18 k-points, spin-polarised): 16 to 19 s each on 16 vCPUs (AMD EPYC), summing to 53 s.", "Together these used 48 vCPU-minutes."]}}